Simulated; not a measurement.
{"formula": "CoAu8", "space_group": "I4/mmm", "property": "electric field gradients and quadrupole couplings", "method": {"name": "r²SCAN", "program": "dft", "known_error": "In our tests on 74 crystals, none a known magnet or with a U, 83 quadrupole couplings lay typically 10% from the measured ones, but small ones can be far off, and in four salts with nearly degenerate d orbitals Fe's Mössbauer splittings were mostly 1.6 to 3 times too large."}, "notes": ["Spin–orbit coupling is left out, which can move the gradients at and beside Au. In our tests it moved some heavy elements' by next to nothing, and Bi's in Bi₂Se₃ by over half.", "The gradients are those of the magnetic state, whose order, uneven filling of the orbitals or slight distortion can give a site a gradient or an asymmetry that the structure's symmetry forbids.", "The remaining notes are on the crystal's structure and ground state.", "r²SCAN puts the magnetic metals Cr, Fe and Co too low in energy beside many of their compounds, so one that has been made can seem unstable, most of all where that element is among its competing phases.", "A non-collinear magnetic order, of which none was calculated, may be lower.", "r²SCAN can give a metal moments that are too large, or that the real one lacks, and can choose the wrong order."], "caution": "Some of these results are doubtful; see the notes after them.", "structure": {"cell": {"a": 8.707, "c": 4.042}, "sites": [["Co", "2a", 0, 0, 0], ["Au", "8h", 0.3381, 0.3381, 0], ["Au", "8i", 0.3293, 0, 0]], "relaxed_in": "r²SCAN", "starting_structure": "a calculated one from the Alexandria database"}, "values": {"sites": null}, "ground_state": {"method": "r²SCAN", "program": "dft", "energy_above_hull_meV_per_atom": 52, "magnetic_order": "antiferromagnetic"}, "notes_on_the_results": {"notes": ["The gradients are for atoms at rest. Vzz is the tensor's principal value of largest size, in 10²¹ V/m², and η its asymmetry. C_Q is the size of eQVzz/h, for ¹⁹⁷Au, which has spin 3/2 and Q = +547 mb (Stone, IAEA, INDC(NDS)-0833, 2021). A site's number counts its element's sites in the structure's order. None is given as a value, since a gradient at Au didn't settle.", "The gradient at Au1 didn't settle, since its Vzz of about −5.39 changes by 2.33 on a coarser mesh of k-points.", "The gradient at Au2 didn't settle, since its Vzz of about +3.75 changes by 1.63 on a coarser mesh of k-points.", "Vzz at other sites: Co −1.47. Vzz at Co is unsure, since it changes much with the k-points.", "At another element's site that isn't called unsure, a coarser mesh of k-points may change the gradient by up to a quarter, or by 0.04 × 10²¹ V/m² where it is small."]}, "run_times": {"this_property": ["r²SCAN single point with electric field gradients, 2 runs (36 atoms, spin-polarised, 800 eV cutoff): 27 min (180 k-points) and 39 min (96 k-points) on 32 vCPUs (Intel Xeon).", "r²SCAN single point with electric field gradients, with its SCF unconverged (36 atoms, 96 k-points, spin-polarised, 800 eV cutoff): 38 min on 16 vCPUs (Intel Xeon).", "Together these used 46 vCPU-hours."]}}